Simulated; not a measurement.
{"formula": "Fe6ZnGe6", "space_group": "P6/mmm", "property": "Bader charges", "method": {"name": "r²SCAN, with Bader's analysis of the density", "program": "our DFT code", "known_error": "In our tests on over 100 crystals, our DFT code's and VASP's mean charges of an element differed by 0.01 e in the median, and by about 0.3 e at most, in perchlorates, where our DFT code's match a calculation with all the electrons."}, "notes": ["Sites are numbered by element in the order of the structure's list, and are given only where an element's atoms differ by 0.05 e or more.", "A Bader charge is not an oxidation state: in a salt it's usually smaller, and in an alloy it also counts how the atoms share the space.", "Our own script averages the atoms' charges, and gives any maximum of the density on a bond between two like atoms of a non-metal or metalloid to those atoms.", "Electrons between the atoms, as in an electride, count as an atom's unless the density has a maximum there.", "The remaining notes are on the crystal's structure and ground state.", "r²SCAN puts the magnetic metals Cr, Fe and Co too low in energy beside many of their compounds, so one that has been made can seem unstable, most of all where that element is among its competing phases.", "r²SCAN can give a metal moments that are too large, or that the real one lacks, and can choose the wrong order."], "values": {"mean_charges_e": {"Fe": 0.2, "Zn": 0.46, "Ge": -0.28}, "charges_of_unlike_sites_e": {"Ge1": -0.39, "Ge2": -0.13, "Ge3": -0.31}, "mean_basin_volumes_Å3": {"Fe": 11.3, "Zn": 13.3, "Ge": 16.5}}, "structure": {"cell": {"a": 5.078, "c": 8.081}, "sites": [["Fe", "6i", 0.5, 0, 0.2497], ["Zn", "1a", 0, 0, 0], ["Ge", "2c", "1/3", "2/3", 0], ["Ge", "2d", "1/3", "2/3", 0.5], ["Ge", "2e", 0, 0, 0.3266]], "relaxed_in": "r²SCAN", "starting_structure": "a guess, made by putting other elements into another crystal's structure, and relaxing or resizing it with learned potentials"}, "ground_state": {"method": "r²SCAN", "program": "our DFT code", "energy_above_hull_meV_per_atom": 96, "magnetic_order": "antiferromagnetic"}, "run_times": {"this_property": ["Our DFT code, r²SCAN single point with Bader charges (13 atoms, 600 k-points, spin-polarised): 44 s on 16 vCPUs (Intel Xeon)."]}}